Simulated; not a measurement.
{"formula": "NaBS2", "space_group": "R-3c", "property": "lattice thermal conductivity", "of": {"temperature_K": 300}, "method": {"name": "the phonons' Boltzmann equation with three-phonon, four-phonon and isotope scattering, and wave-like tunnelling between branches, on forces from r²SCAN", "program": "The DFT code, phono3py 4.13 and FourPhonon 1.3, with our own scripts for the force constants", "known_error": "In our tests near 300 K, some in PBEsol, crystals that were too anharmonic for this method or had imaginary modes came out at 0.3 to 4 times the measured value."}, "notes": ["An element's sites are numbered in the order in which the structure lists them.", "Wavevectors q are in the reciprocal axes of the conventional cell. After ≡ comes the shortest equivalent one.", "The remaining notes are on the crystal's structure and ground state.", "The gap in r²SCAN is typically 20 to 30% too narrow, by our tests."], "caution": "Some of these results are doubtful; see the notes after them.", "values": {"conductivity_W_per_m_K": null}, "structure": {"cell": {"a": 15.09, "c": 7.475}, "sites": [["Na", "18e", 0.4624, 0, 0.25], ["B", "18e", 0.1182, 0, 0.25], ["S", "18e", 0.2354, 0, 0.25], ["S", "18e", 0.8764, 0, 0.25]], "relaxed_in": "r²SCAN", "starting_structure": "a measured one from the Crystallography Open Database"}, "ground_state": {"method": "r²SCAN", "program": "dft", "energy_above_hull_meV_per_atom": 3, "magnetic_order": "none"}, "notes_on_the_results": {"notes": ["The conductivity isn't settled, since the calculation gives its phonons a mean width of 10.1% of their frequencies, which is too wide for the method, whose limit is 8%. That width may be the method's error, since the crystal has stiff bonds, with phonons up to 966 cm⁻¹, and where such bonds swing, as in a molecular ion, this method can overstate four-phonon scattering. Without four-phonon scattering, whose calculated rates are unsure once they are so high, the mean width would be 6.5%. The fitted force constants give no imaginary phonon.", "The solution itself came to 0.55 W/(m K), as a mean over directions. That and the figures below may be far off, and count as no values. In our tests, crystals that were too anharmonic mostly came out at 0.4 to 0.9 times their measured conductivities, but CuI at 4 times. The force constants were fitted to the forces in 58 randomly displaced supercells, with Born charges found by perturbation theory with r²SCAN.", "By direction, the solution came to 0.62 W/(m K) in the plane of a and b, and 0.41 along c.", "The heat capacity is 1.61 MJ/(m³ K). In displacements as large as classical thermal motion's, the cubic forces are 18% of the harmonic ones. The strongest bonds set that figure, which says little of a loosely held atom. Over all the modes, most of which carry little heat, the phonons' widths are on average 10.1% of their frequencies, and would be 6.5% without four-phonon scattering. Four-phonon collisions make 21% of the scattering of those that carry the heat.", "Half of the heat is carried by phonons below 33 cm⁻¹, and nine tenths below 82, in a spectrum that reaches 966 and whose widest gap runs from 483 to 803. Half is carried by free paths of over 5.0 nm, in modes that hold 0.76% of the heat capacity. Half is carried by phonons that are faster than 1.9 km/s, and half by those that live longer than 2.5 ps. These medians follow whichever modes still carry the heat, so more scattering can raise them.", "By frequency, in steps of 20 cm⁻¹ from zero, the shares of the heat are 28, 36, 15, 11, 2, 2 and 2%, with 4% above 140. By branch, counted from the lowest at each wavevector, the first 6 carry 26, 27, 21, 5, 2 and 4%, and the other 66 together 15%.", "These are the 8 modes with the largest shares of the heat on this mesh of 243 wavevectors, each with its number of equivalent wavevectors, its frequency, speed and lifetime, and their joint share: branch 3 at q = (1/3, 0, 0), ×6, 33 cm⁻¹, 3.3 km/s, 3.3 ps, 5.5%; branch 2 at q = (1/3, 0, 0), ×6, 17 cm⁻¹, 2.4 km/s, 6.1 ps, 5.4%; branch 1 at q = (1/3, 0, 0), ×6, 16 cm⁻¹, 1.9 km/s, 7.3 ps, 4.0%; branch 3 at q = (0, 0, 1/9), ×2, 18 cm⁻¹, 3.7 km/s, 9.8 ps, 3.5%; branch 1 at q = (1/3, 0, 1/9), ×6, 18 cm⁻¹, 2.3 km/s, 5.3 ps, 3.4%; branch 2 at q = (1/3, 0, 1/9), ×6, 19 cm⁻¹, 2.0 km/s, 6.8 ps, 3.2%; branch 3 at q = (0, 1/3, 1/9), ×6, 36 cm⁻¹, 3.0 km/s, 2.7 ps, 3.1%; branch 1 at q = (0, 1/3, 1/9), ×6, 20 cm⁻¹, 2.3 km/s, 4.7 ps, 3.0%. The modes nearest Γ also stand for the longer waves that the mesh misses, so their shares, and those of the lowest frequencies, depend on the mesh. The four-phonon rates are sampled at random, so the lifetime and share of a mode that is scattered mostly that way can be far off.", "It would be 15% higher without four-phonon scattering, 2% higher with one isotope of each element, and the same by relaxation times. Tunnelling between modes gives 48% of it, or 0.27 W/(m K), which is left out of the shares of the heat above. Our own correction for the longest sound waves, which phono3py's mesh samples poorly, gives 8% of the conductivity. In grains of 100 nm, whose walls scatter every phonon, it is 0.53 W/(m K), or 96% as much. That includes 0.27 W/(m K) of tunnelling, which was calculated again with the walls' scattering added to the modes' widths. Of the heat in those grains, tunnelling aside, half is carried below 35 cm⁻¹ and nine tenths below 91, and the lowest three branches carry 72%. With tunnelling, the conductivity within such a grain is 0.60 W/(m K) along a, 0.60 along b and 0.38 along c. Tunnelling isn't calculated again for the mean values without four-phonon scattering and with one isotope of each element, but is held at 0.27 W/(m K).", "By the fitted force constants, the lowest optical mode at Γ is 51 cm⁻¹, moving the atoms mostly perpendicular to c, with 64% of its kinetic energy on S (45% on S1 and 19% on S2) and 31% on Na; and the lowest mode of the waves that double the cell, at q = (0, 1/2, 1) ≡ (1/2, 1/2, 0), is 36 cm⁻¹, moving the atoms mostly along c, with 69% of its kinetic energy on S (41% on S1 and 29% on S2) and 26% on Na. Under 40 cm⁻¹ the fit can be off by tens of cm⁻¹, and can hide a weak instability. A mode can be low because its atoms are heavy, so these shares needn't show which atom is held most loosely.", "At 300 K its phonons are strongly damped. Heat then also shifts their frequencies, which is left out, and can change the value by a third or more. The widths and the four-phonon share may be too high, and the conductivity too low, since the crystal has stiff bonds, with phonons up to 966 cm⁻¹, and where such bonds swing, as in a molecular ion, this method can overstate four-phonon scattering.", "A separate calculation of its harmonic spectrum, by frozen waves, found no imaginary mode at its own wavevectors."]}, "run_times": {"this_property": ["Drawing of randomly displaced supercells: 2 s on 4 vCPUs (AMD EPYC).", "r²SCAN single point, 62 runs: from 8 s (96 atoms, 3 k-points) to 44 s (120 atoms, 12 k-points) on 16 vCPUs, summing to 17 min.", "r²SCAN DFPT permittivity and Born charges with their ground state (24 atoms, 32 k-points, further k-points of its own for the field's response): 36 s on 16 vCPUs (AMD EPYC).", "phono3py and FourPhonon, phonon Boltzmann transport with three-phonon scattering and randomly sampled four-phonon processes, after a fit of force constants to given forces (24 atoms, 243 three-phonon q-points): 6.2 min on 16 vCPUs (Intel Xeon).", "Together these used 6.5 vCPU-hours."]}}